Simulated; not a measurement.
{"formula": "Ba3SnO4", "space_group": "Pmn2_1", "property": "phonon spectrum", "method": {"name": "harmonic phonons by finite displacements in r²SCAN", "program": "Our DFT code for the forces and phonopy 4.13 for the interpolation, with our own scripts for the force constants and sums", "known_error": "In our tests of r²SCAN, 11 of 136 crystals with a measured structure had an imaginary mode, and in 7 crystals whose lowest mode was at 20i to 73i cm⁻¹, VASP's lay within 9 cm⁻¹ of it."}, "notes": ["The force constants are from frozen waves at 8 distinct wavevectors, on a superlattice that is at least 11 Å across.", "The LO–TO splitting is from Born charges and ε∞ found by perturbation theory in our DFT code with r²SCAN.", "The optical frequencies at Γ are without the shift of the longitudinal modes.", "The zone's boundary is listed only where a wave doubles the cell.", "The dispersion's lines are in the reciprocal axes of the conventional cell, and run from Γ up to the wave that doubles the primitive cell. A point with * is interpolated, which is least sure for the lowest branches, and can make a real mode imaginary. At ζ = 0 the longitudinal modes have their shift for that direction.", "A negative frequency is an imaginary one.", "Wavevectors q are in the reciprocal axes of the conventional cell.", "The values leave out spin–orbit coupling.", "The remaining notes are on the crystal's structure and ground state.", "The gap in r²SCAN is typically 20 to 30% too narrow, by our tests."], "caution": "Some of these results are doubtful; see the notes after them.", "structure": {"cell": {"a": 10.451, "b": 5.561, "c": 5.574}, "sites": [["Ba", "2a", 0, 0.2431, 0], ["Ba", "4b", 0.2506, 0.7486, 0.0081], ["Sn", "2a", 0, 0.7514, 0.5087], ["O", "2a", 0, 0.1163, 0.4806], ["O", "2a", 0, 0.7357, 0.8742], ["O", "4b", 0.2491, 0.2394, 0.022]], "relaxed_in": "r²SCAN", "starting_structure": "a calculated one from the Alexandria database"}, "values": {"has_imaginary_modes": true, "most_imaginary_frequency_cm-1": -136, "most_imaginary_at": "Γ", "highest_frequency_cm-1": 565, "optical_frequencies_at_gamma_cm-1": [-136, -119, 54, 55, 60, 60, 62, 67, 74, 87, 88, 90, 91, 103, 105, 105, 109, 112, 112, 118, 129, 130, 131, 142, 144, 160, 161, 168, 172, 174, 179, 191, 193, 256, 275, 277, 285, 286, 310, 362, 365, 458, 470, 510, 513], "highest_longitudinal_frequency_at_gamma_cm-1": 558, "frequencies_at_zone_boundary_cm-1": {"q = (0, 0, 1/2)": [-131, -131, 49, 49, 55, 55, 58, 58, 81, 81, 90, 90, 93, 93, 95, 95, 104, 104, 116, 116, 118, 118, 129, 129, 152, 152, 154, 154, 177, 177, 189, 189, 219, 219, 257, 257, 274, 274, 308, 308, 339, 339, 365, 365, 480, 480, 553, 553], "q = (0, 1/2, 0)": [-130, -130, 43, 47, 54, 56, 59, 71, 77, 86, 87, 93, 95, 96, 97, 97, 102, 107, 116, 118, 118, 121, 132, 137, 154, 154, 154, 157, 174, 179, 191, 193, 218, 228, 255, 262, 263, 286, 303, 313, 334, 336, 351, 376, 470, 481, 550, 564], "q = (0, 1/2, 1/2)": [-130, -130, 37, 37, 61, 61, 62, 62, 75, 75, 78, 78, 92, 92, 97, 97, 112, 112, 124, 124, 138, 138, 141, 141, 153, 153, 169, 169, 213, 213, 228, 228, 233, 233, 265, 265, 279, 279, 329, 329, 367, 367, 388, 388, 492, 492, 564, 564], "q = (1/2, 1/2, 1/2)": [-74, -74, 49, 49, 54, 54, 62, 62, 65, 65, 79, 79, 92, 92, 93, 93, 123, 123, 137, 137, 141, 141, 147, 147, 153, 153, 200, 200, 215, 215, 220, 220, 234, 234, 255, 255, 268, 268, 333, 333, 369, 369, 379, 379, 494, 494, 564, 564], "q = (1/2, 1/2, 0)": [-70, -70, 49, 49, 54, 54, 69, 69, 75, 75, 82, 82, 98, 98, 105, 105, 107, 107, 118, 118, 126, 126, 135, 135, 140, 140, 167, 167, 196, 196, 216, 216, 230, 230, 250, 250, 254, 254, 308, 308, 340, 340, 356, 356, 476, 476, 556, 556], "q = (1/2, 0, 1/2)": [-69, -69, 47, 47, 57, 57, 68, 68, 72, 72, 81, 81, 96, 96, 104, 104, 109, 109, 117, 117, 124, 124, 137, 137, 140, 140, 161, 161, 191, 191, 215, 215, 237, 237, 239, 239, 256, 256, 301, 301, 345, 345, 357, 357, 481, 481, 552, 552], "q = (1/2, 0, 0)": [-7, -7, 35, 35, 37, 37, 61, 61, 69, 69, 75, 75, 78, 78, 90, 90, 95, 95, 104, 104, 121, 121, 126, 126, 134, 134, 150, 150, 154, 154, 185, 185, 189, 189, 224, 224, 276, 276, 285, 285, 310, 310, 401, 401, 465, 465, 512, 512]}, "dispersion_cm-1": {"(ζ, 0, 0)": {"ζ = 0": [-119, 0, 0, 0, 29, 54, 55, 60, 62, 63, 67, 74, 87, 88, 90, 91, 103, 105, 105, 109, 112, 114, 118, 129, 130, 135, 142, 155, 160, 168, 168, 174, 179, 191, 193, 256, 272, 275, 277, 286, 310, 362, 365, 413, 458, 470, 510, 513], "ζ = 1/4*": [-81, 17, 17, 23, 41, 48, 50, 60, 64, 68, 69, 80, 84, 85, 85, 89, 100, 100, 106, 107, 117, 117, 123, 127, 129, 136, 146, 153, 157, 159, 175, 181, 182, 190, 196, 263, 265, 277, 277, 288, 303, 337, 386, 410, 460, 469, 511, 513], "ζ = 1/2": [-7, -7, 35, 35, 37, 37, 61, 61, 69, 69, 75, 75, 78, 78, 90, 90, 95, 95, 104, 104, 121, 121, 126, 126, 134, 134, 150, 150, 154, 154, 185, 185, 189, 189, 224, 224, 276, 276, 285, 285, 310, 310, 401, 401, 465, 465, 512, 512]}, "(0, ζ, 0)": {"ζ = 0": [-136, -119, 0, 0, 0, 54, 56, 60, 60, 62, 68, 74, 87, 88, 90, 96, 103, 105, 109, 112, 113, 115, 129, 130, 131, 135, 142, 144, 160, 161, 172, 174, 179, 191, 193, 235, 256, 275, 285, 286, 310, 317, 362, 365, 458, 489, 513, 558], "ζ = 1/4*": [-135, -123, 28, 30, 53, 59, 60, 69, 70, 73, 76, 79, 88, 92, 94, 104, 106, 107, 110, 112, 121, 125, 128, 129, 138, 149, 150, 150, 168, 176, 181, 194, 196, 206, 233, 249, 259, 284, 286, 295, 327, 327, 346, 369, 468, 485, 531, 561], "ζ = 1/2": [-130, -130, 43, 47, 54, 56, 59, 71, 77, 86, 87, 93, 95, 96, 97, 97, 102, 107, 116, 118, 118, 121, 132, 137, 154, 154, 154, 157, 174, 179, 191, 193, 218, 228, 255, 262, 263, 286, 303, 313, 334, 336, 351, 376, 470, 481, 550, 564]}, "(0, 0, ζ)": {"ζ = 0": [-136, -119, 0, 0, 0, 55, 55, 60, 60, 62, 67, 74, 87, 88, 91, 94, 104, 105, 105, 112, 113, 118, 129, 130, 131, 137, 142, 144, 160, 161, 168, 172, 179, 191, 193, 237, 256, 277, 285, 286, 310, 315, 362, 365, 470, 488, 510, 553], "ζ = 1/4*": [-135, -123, 29, 32, 54, 55, 58, 68, 70, 71, 78, 81, 83, 90, 94, 102, 104, 107, 110, 111, 115, 126, 127, 128, 135, 150, 150, 150, 168, 175, 178, 193, 194, 203, 235, 251, 264, 279, 284, 293, 329, 333, 347, 366, 479, 485, 527, 556], "ζ = 1/2": [-131, -131, 49, 49, 55, 55, 58, 58, 81, 81, 90, 90, 93, 93, 95, 95, 104, 104, 116, 116, 118, 118, 129, 129, 152, 152, 154, 154, 177, 177, 189, 189, 219, 219, 257, 257, 274, 274, 308, 308, 339, 339, 365, 365, 480, 480, 553, 553]}}, "density_of_states": {"bin_width_cm-1": 40, "percent_of_modes": [2, 16, 19, 15, 9, 8, 8, 4, 5, 3, 0, 1, 3, 3, 1], "percent_imaginary": 4.2}, "mean_frequency_cm-1": null, "zero_point_energy_meV_per_atom": null, "vibrational_entropy_J_per_K_mol_atoms": null, "isochoric_heat_capacity_J_per_K_mol_atoms": null}, "ground_state": {"method": "r²SCAN", "program": "our DFT code", "energy_above_hull_meV_per_atom": 74, "magnetic_order": "none"}, "notes_on_the_results": {"notes": ["There are imaginary modes at 8 of the 8 wavevectors that were calculated. The lowest calculated mode is 136i cm⁻¹ at Γ. It has 58% of its kinetic energy on O and 40% on Sn, and moves the atoms mostly along a. O moves furthest. So the crystal would distort at 0 K, unless zero-point motion prevents it. Heat can make such a structure stable, which harmonic phonons can't show.", "The sums over the modes don't count as values, since they need every mode to be real. With every imaginary mode, which is 4.2% of all, taken as a real one of the same size, the sums over the zone give a mean frequency of 190 cm⁻¹, a zero-point energy of 35.4 meV per atom, and at 298 K an entropy of 34.1 and a heat capacity of 22.7 J/(K·mol of atoms). The lowest gap in the spectrum runs from 413 to 458 cm⁻¹.", "The remaining notes are on the crystal's structure and ground state.", "The crystal's relaxation moved far from the starting structure."]}, "run_times": {"this_property": ["Our DFT code, r²SCAN single point (16 atoms, 64 k-points): 27 s on 4 vCPUs (AMD EPYC).", "Our DFT code, r²SCAN single point, 118 runs: from 10 s (16 atoms, 64 k-points) to 54 s (32 atoms, 32 k-points) on 16 vCPUs, summing to 46 min.", "Our DFT code, r²SCAN DFPT permittivity and Born charges with their ground state (16 atoms, 36 k-points, further k-points of its own for the field's response): 34 s on 16 vCPUs (AMD EPYC).", "phonopy, phonon spectrum and thermal properties from given force constants (16 atoms): 6 s on 4 vCPUs (Intel Xeon).", "phonopy, phonon density of states from given force constants (16 atoms): 2 s on 4 vCPUs (Intel Xeon).", "phonopy, phonon dispersion from given force constants (16 atoms): 2 s on 4 vCPUs (Intel Xeon).", "Together these used 13 vCPU-hours."]}}